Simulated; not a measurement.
{"formula": "TmAcWO6", "space_group": "P312", "property": "doping limits", "method": {"name": "r²SCAN supercells of the charged native defects, at one k-point, corrected for their size, and set against HSE06's band edges", "program": "VASP 6.6.1, with our DFT code for the band edges and the permittivity, and pydefect 0.10.1 for the correction", "known_error": "Where two crystals' limits differed by 0.75 eV or more, the one with the lower value had reached the higher measured carrier density in 26 of 26 p-type pairs, mostly against three oxides, and 36 of 47 n-type ones, and in wide gaps the limits can be too hopeful by 0.7 eV or more."}, "notes": ["The limits are from vacancies of Tm, Ac, W and O; the vacancy of a whole WO₆ ion; interstitial Tm, Ac, W and O; the antisites O on Tm, O on Ac, O on W, Tm on O, Ac on O, W on O, W on Tm, W on Ac, Tm on W and Ac on W. Net charges are in brackets, with any spin. With its electrons paired, each is taken at its usual charges, or, if it has none, at growing charges of both signs, up to one that is too great for it, and beyond 4 only as far as its ions' full charges lead. Unpaired electrons are tried where one of those states has a level for them. A listed state needn't be the defect's stable one anywhere in the gap, and at a high charge may include carriers that the host traps beside it. No molecular ion was calculated as an interstitial. The supercell has 54 atoms, and its images lie 9.5 Å apart. There, at one mean-value k-point, away from Γ, VASP relaxed 103 defect structures with PBEsol, and then, with r²SCAN, each defect's best at each charge that it held. A relaxation stops, often at its first step in the second functional, once it is predicted to gain under 4 meV more in the first or 8 meV in the second, and that gain is counted. One that runs out of steps may have up to 50 meV left. The size correction (after Kumagai and Oba) uses a static permittivity of 22 to 23 by axis.", "A limit is the Fermi level at which the first of these native defects costs nothing, and says nothing of whether a dopant dissolves or is shallow.", "The remaining notes are on the crystal's structure and ground state.", "Tm is calculated as trivalent, with its 4f electrons held in the core, so their moment and levels are left out. Its PAW file is pslibrary's, regenerated with an added f projector that was set by agreement with VASP.", "Tm's empty 4f level may really lie below the conduction band, and narrow the gap.", "The gap in r²SCAN is usually too narrow, unless a real 4f level lies inside it.", "With spin–orbit coupling a gap in r²SCAN is usually too narrow, so it needn't be nearer the real one than the gap without.", "The ground state's values with spin–orbit coupling are our DFT code's without it, plus the changes that VASP finds in r²SCAN, since our DFT code can't add it with our PAW files that hold 4f electrons in the core."], "caution": "The crystal's structure or ground state is in some doubt; see the notes after the results.", "values": {"host_band_gap_eV": 4.68, "p_type_limit_above_valence_band_eV": 1.77, "n_type_limit_below_conduction_band_eV": null, "growth_for_these_limits": "the best for each doping"}, "structure": {"cell": {"a": 5.498, "c": 5.224}, "sites": [["Tm", "1a", 0, 0, 0], ["Ac", "1d", "1/3", "2/3", 0.5], ["W", "1e", "2/3", "1/3", 0], ["O", "6l", 0.3692, 0.0546, 0.7906]], "relaxed_in": "r²SCAN", "starting_structure": "a calculated one from the Alexandria database"}, "ground_state": {"method": "r²SCAN", "program": "our DFT code", "energy_above_hull_meV_per_atom": 65, "magnetic_order_without_4f_moments": "none"}, "notes_on_the_results": {"notes": ["Aligned by the mean electrostatic potential, HSE06's valence-band top lies 0.70 eV below r²SCAN's, and its conduction-band bottom 0.42 eV above r²SCAN's, whose gap is 3.56 eV with the supercell's settings. These values leave out spin–orbit coupling, which narrows the ground state's gap by 0.13 eV. The 4f electrons of Tm are held in the core, so any band edge, level or trapping that they would bring is left out. HSE06 can make a gap this wide too narrow, and both limits too hopeful. In our tests the limits were up to 0.7 eV too hopeful in main-group oxides and nitrides, and the gaps fell shortest in salts, while those of titanates and a tantalate were about right. The chemical potentials are bounded by the crystal's competing phases, calculated in our DFT code with r²SCAN at 0 K, and by O₂ at 1000 K and 1 bar, with free energies from CODATA and the NIST-JANAF tables. Any lower form of its own formula is ignored. These energies put the crystal 65 meV per atom above its competing phases of other formulas, so it is taken as level with them, which narrows the chemical potentials' range or fixes them. No growth is in equilibrium with so unstable a crystal. Its own atoms' chemical potentials are on average 0.07 eV higher than those that are used, and one element's may be many times that, which could shift a limit either way.", "p-type limit: 1.77 eV, counted from the valence-band top into the gap. With the Fermi level there, interstitial Tm (3+) costs nothing. This is with chemical potentials, counted from the elements at 0 K, of −8.42 eV for Tm, −7.81 eV for Ac, −7.17 eV for W and −1.10 eV for O, in equilibrium with O₂ gas at 1000 K and 1 bar, solid Ac₂WO₆ (structure by analogy), solid Ac₂W₂O₉ (structure by analogy) and solid Tm₆WO₁₂ from the Materials Project. The limit depends on how stable solid Ac₂WO₆ and solid Ac₂W₂O₉ really are, for which only a predicted structure was used.", "In that growth, with the Fermi level at the valence-band top, the formation energies, in the order in which the donors would pin it, are −5.32 eV for interstitial Tm (3+), −4.84 eV for W on Tm (3+), −9.34 eV for interstitial W (6+), −6.14 eV for Tm on O (5+), −5.93 eV for interstitial W (5+, spin 1/2), −2.32 eV for the O vacancy (2+), −1.87 eV for W on Tm (2+, spin 1/2), −3.63 eV for Tm on O (4+, spin 1/2), −1.70 eV for interstitial Tm (2+, spin 1/2), −1.77 eV for W on Ac (3+), −0.69 eV for Tm on O (3+), 1.89 eV for W on O (4+), 1.76 eV for W on Ac (2+, spin 1/2), 1.16 eV for the O vacancy (+, spin 1/2), 3.62 eV for O on W (3+, spin 1/2), 5.45 eV for O on W (4+), 3.23 eV for Tm on O (2+, spin 1/2), 4.94 eV for W on O (3+, spin 1/2), 4.49 eV for O on W (2+, spin 1), 4.93 eV for O on Tm (2+, spin 1/2), 8.32 eV for W on O (2+), 4.74 eV for O on Tm (+), 6.10 eV for O on W (+, spin 1/2), 6.44 eV for O on Ac (+) and 7.45 eV for Tm on O (+). Where a defect costs more at a greater charge, by these energies it never takes that charge with the Fermi level in the gap. For the WO₆ vacancy (6+), interstitial Ac (3+), interstitial Ac (4+), interstitial Ac (2+), Ac on O (3+), Ac on O (5+), W on O (6+), W on O (8+), W on O (5+) and a lower form of W on Ac (3+) there is only a rough estimate from PBEsol, by which each would pin the Fermi level later. Interstitial Tm (3+) has 6 O at 2.20 Å.", "n-type limit: not settled, since the whole cell rearranged around the W vacancy (6−) and one form of O on Tm (5−), which might pin first. The structures that did settle put it at 0.45 eV or more, counted from the conduction-band bottom into the gap. With the Fermi level at that value, the Tm vacancy (3−) costs nothing. This is with chemical potentials, counted from the elements at 0 K, of −4.84 eV for Tm, −4.23 eV for Ac, 0.00 eV for W and −3.49 eV for O, in equilibrium with elemental W, solid Ac₂WO₆ (structure by analogy), solid Ac₂W₂O₉ (structure by analogy) and solid Tm₆WO₁₂ from the Materials Project. The limit depends on how stable solid Ac₂WO₆ and solid Ac₂W₂O₉ really are, for which only a predicted structure was used.", "In that growth, with the Fermi level at the conduction-band bottom, the formation energies, in the order in which the acceptors would pin it, are −1.34 eV for the Tm vacancy (3−), −0.74 eV for interstitial O (2−), −1.08 eV for Tm on W (3−), −0.37 eV for the Ac vacancy (3−), −0.15 eV for O on Ac (5−), 0.14 eV for O on Tm (5−), 1.10 eV for Ac on W (3−), 1.65 eV for O on Tm (4−, spin 1/2), 2.07 eV for O on Ac (4−, spin 1/2), 2.14 eV for Tm on W (2−, spin 1/2), 3.65 eV for O on Tm (3−), 3.87 eV for O on Ac (3−), 2.84 eV for the Tm vacancy (2−, spin 1/2), 1.94 eV for interstitial O (−, spin 1/2), 3.91 eV for Ac on W (2−, spin 1/2), 8.51 eV for O on W (4−), 5.28 eV for O on Tm (2−, spin 1/2), 6.14 eV for W on O (2−), 6.77 eV for O on Ac (2−, spin 1/2), 10.79 eV for O on W (3−, spin 1/2), 13.41 eV for O on W (2−, spin 1), 8.75 eV for O on Tm (−), 10.41 eV for O on Ac (−) and 16.87 eV for O on W (−, spin 1/2). For O on W (6−) and O on W (8−) there is only a rough estimate from PBEsol, by which each would pin the Fermi level later. Around the Tm vacancy (3−), its 6 nearest O (at first 2.19 Å away) move about 0.15 Å outwards.", "O on Tm (3+), O on Ac (3+), O on Ac (2+) and W on Ac (4+) are left out, since each doesn't hold that charge here, and takes electrons from the valence band or from distant atoms. Ac on O (+), Tm on O (−), Ac on O (−), W on O (4−), W on O (−) and W on O (3−) are left out, since each doesn't hold that charge here, and gives electrons to the conduction band or to distant atoms. Whether a defect holds a charge was tested only in PBEsol or r²SCAN, so a state that is left out might be held with the Fermi level between r²SCAN's band edge and HSE06's. A hole or an electron in a wide orbital that is made of a band's own states is taken to move with that band's edge from r²SCAN to HSE06. The formation energies above include that change, which is 0.70 eV for O on Tm (2+, spin 1/2), 1.39 eV for O on W (4+), 0.70 eV for the Tm vacancy (2−, spin 1/2) and 1.70 eV for W on O (2−).", "The remaining notes are on the crystal's structure and ground state.", "The ground state's band edges weren't searched for again with spin–orbit coupling, so its gap with that may be too wide."]}, "run_times": {"this_property": ["Our DFT code, r²SCAN single point (9 atoms, 81 k-points): 8 s on 4 vCPUs (Intel Xeon).", "Our DFT code, HSE06 single point with band energies (9 atoms, 4×4×4 k-mesh, bands at 1 k-point): 1.9 min on 16 vCPUs (Intel Xeon).", "Our DFT code, r²SCAN single point with band energies (9 atoms, 150 k-points, bands at 4 k-points): 15 s on 4 vCPUs (Intel Xeon).", "Our DFT code, r²SCAN DFPT Γ-point phonons, permittivity and Born charges with their ground state (9 atoms, 81 k-points, 160-point k-mesh for the field's response in a reduced basis, 432-point k-mesh for the sum of the electric susceptibility): 3.6 min on 16 vCPUs (Intel Xeon).", "pydefect, finite-size charge corrections, 157 runs: 1 to 4 s each on 4 vCPUs, summing to 7.2 min.", "Its runs, timed or not, include those on the perfect crystal, and any on an element, but not those behind its hull of competing phases."]}}